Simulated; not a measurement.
{"title": "SF₄ breaking its S–F bond, on bare amorphous InGaZnO₄", "sort": "an etchant's dissociation", "process": "chemical etching, by neutral molecules or atoms in a vacuum, with no ions, light or solvent", "equation": "the surface + SF₄(g) → F (on 1 Ga) + SF₃ (on 1 O)", "notation": "A star marks an atom that is bound to the rest of the solid, a dot a dangling bond, and (g) one molecule or atom in the gas.", "surface": "bare amorphous InGaZnO₄.", "molecules": ["SF₄, sulfur tetrafluoride"], "series": [{"series": "A molecule breaks one of its bonds on a bare surface (the surface: bare amorphous InGaZnO₄)", "what_changes": "the etchant", "here": "SF₄"}, {"series": "A molecule breaks one of its bonds on a bare surface (the etchant: SF₄)", "what_changes": "the surface and its site", "here": "bare amorphous InGaZnO₄"}], "method": {"slab": "The slab was cut from a glass that the learned potential PET-MAD-S 1.6 quenched from the melt, and that r²SCAN+rVV10 relaxed to zero stress. Its lower part is held, and carries three split water molecules. That potential placed the water, and annealed the slab, and r²SCAN+rVV10 then chose among several forms. For this record DFT relaxed all but the 49 held atoms of the slab's 93 (Ga₁₂In₁₂Zn₁₂H₆O₅₁), in a periodic cell of 10.83 by 10.76 Å at 88° (1.16 nm²) that is 30 Å high. The cell's sides and the held atoms' places were set beforehand, with our DFT code, another plane-wave PAW code.", "dft": "Plane-wave PAW DFT in VASP 6.6.1, with a cutoff of 500 eV, the Γ point alone, Gaussian smearing of 0.01 eV and a dipole correction. Each gas is one molecule in a box, at the same cutoff. The PAW datasets are VASP's F_GW_new, Ga_d, H_GW, In_d, O_GW_new, S_h and Zn_GW, whose projectors are applied in real space on slabs. Structures were converged on r²SCAN+rVV10's own forces, to 0.03 eV/Å unless a doubt says otherwise, by our optimiser, in which a learned potential only chooses the next point. Each energy is then a single point from a fresh start, with its total moment held at a whole number. Where a closed shell on a slab had orbitals that polarise easily, or a narrow gap, a start with opposed moments was tried too, and a triplet if that won, if the gap was narrow or, in r²SCAN+rVV10, if one atom had filled and empty levels close together. A molecule with a small gap was tried at other total moments. Other methods began from r²SCAN+rVV10's moments, and on a slab kept an open shell's total. The lowest state is given, and that search can miss a lower one. The values in HSE06-D3(BJ), rev-vdW-DF2 and RPBE are such single points on r²SCAN+rVV10's structures, and not those methods' own minima or saddles. RPBE has no dispersion term, so can put a state that dispersion binds, as it does a large adsorbed molecule, far too high. Short launches in RPBE start each run, seed its spins, and print the charges of r²SCAN+rVV10's orbitals, which they then hold still. Their energies and forces, of which VASP can warn, aren't used. HSE06's exact exchange is on VASP's coarser grid (PRECFOCK = Fast), which by an estimate puts about 1% of such cases off by 0.02 to 0.05 eV, or over 10% of a small value.", "search": "Paths were searched with the potential PET-MAD (PET-MAD-S 1.6, learned from r²SCAN without spin), with D3(BJ) added. From 16 choices of reacting atoms it relaxed 80 poses with the bonds half made, tried to climb from 16 of them to saddles, and drove the bonds from 10 other starts, and found 5 paths, repeats included. The choices were of these sorts: with F drawn to In and S to O; with F drawn to Ga and S to O; with F drawn to Zn and S to O. One of the lowest paths was then tried in DFT. A lower path, or another reaction altogether, may exist. Any barrier between the gas and the path's start wasn't searched for in DFT. Beside those counts, a second search from 40 new starts, with another learned potential, offered DFT one further path. The lowest product was sought from poses of the whole gas, and then by 202 relaxations in another learned potential, with the fragments set down at random sites or as in like cases' products. DFT relaxed 5 of the forms that those searches gave. The times that are listed leave out those searches' runs on the potentials.", "zero_point_terms": "They are harmonic, from the vibrations of 11 atoms at and around the reacting bonds, with all the others held. DFT's are from central differences of 0.03 Å, which soften the turning of an X–H, so that a free H₂'s or HF's reads up to about 200i cm⁻¹. "}, "known_errors": ["This sort of step hasn't been checked against measurements. Where 17 saddles from the same search were set against experiments, mostly for small molecules on silicon and metals, r²SCAN+rVV10's energy from the gas was off by 0.38 eV on average (70% of their mean size), and too low in 16. These checks, and any counts of repeated searches, are from calculations in our DFT code, another code. The quickest 26 of 28 steps that were searched afresh in both codes had the same sort of outcome, though in one a search found only a part of the path. Their r²SCAN+rVV10 barriers and other energies differed by a mean 0.018 eV (under 2%), and by at most 0.05 eV but for two reaction energies (0.13 and 0.28 eV), whose searches probably found different products. The other 2 weren't compared.", "In a random 44 steps with a whole barrier, a harder search from another seed moved that by a mean 0.04 eV (3%), and lowered no highest saddle by over 0.05 eV, but in two it found only a barrier 0.3 or 0.5 eV (5 or 48%) higher. Of eight with a partial or stray path, it lowered one by 1.05 eV (75% of those barriers' mean). Of 11 with no barrier, it gave a saddle in one. ", "Energies are electronic ones, extrapolated to no smearing, with no zero-point, thermal or entropy terms and no spin–orbit coupling. They hold for this slab and coverage, and the slab's size wasn't varied for this case."], "doubts": ["This is one patch of 1.2 nm² of one glass, whose sites differ from each other and from other patches'."], "reacting_bonds": {"mechanism_searched": "One S–F bond parts. The halves were drawn towards open atoms of the surface, but are free to end anywhere, or to part further.", "site_and_mechanism": "with F drawn to Ga and S to O", "bonds_to_break": ["F97–S94"], "pairs_that_the_search_drew_together": ["Ga83–F97", "O66–S94"]}, "outcome": "No barrier was found along this path. DFT followed it downhill to the reacted state. It starts 0.11 eV below the reactants apart, with the gas's nearest atom 3.4 Å from one of the surface's. The gas can also stay whole, as the adsorbed complex, and the barrier from that is unknown. The lowest product found with no other bond of the gas parted, no halogen in an anion's site and no new bond between anions is F (on 1 Ga) + SF₃ (on 1 O and 1 Zn). DFT also met a lower product, in which F95 has taken O82's site, for a reaction energy of -3.40 eV in r²SCAN+rVV10.", "values": [{"quantity": "barrier from the path's start to its end", "definition": "No saddle was found, in r²SCAN+rVV10. The other methods didn't test that.", "eV": {"r²SCAN+rVV10": 0.0}}, {"quantity": "adsorption energy", "definition": "The energy of the adsorbed complex less that of the reactants apart. It's negative where the gas binds, before it reacts. Only places near the reacting sites were searched.", "eV": {"r²SCAN+rVV10": -0.66, "HSE06-D3(BJ)": -0.56, "rev-vdW-DF2": -0.46, "RPBE": 0.06}, "agreement": "The slab's 3 methods with dispersion agree on the sign, and span 0.20 eV, or 30% of r²SCAN+rVV10's value. RPBE, without dispersion, has the opposite sign to r²SCAN+rVV10.", "zero_point_term_to_add_eV": {"r²SCAN+rVV10": 0.02}}, {"quantity": "reaction energy", "definition": "The energy of the path's end less that of the reactants apart. It's negative where the step releases energy. The product is the minimum in which this path ends, and may not be the lowest.", "eV": {"r²SCAN+rVV10": -1.68, "HSE06-D3(BJ)": -1.59, "rev-vdW-DF2": -1.4, "RPBE": -0.77}, "agreement": "The slab's 3 methods with dispersion agree on the sign, and span 0.28 eV, or 17% of r²SCAN+rVV10's value. RPBE, without dispersion, has the same sign as r²SCAN+rVV10.", "zero_point_term_to_add_eV": {"r²SCAN+rVV10": 0.02}}, {"quantity": "reaction energy to the lowest product found", "definition": "The energy of the same bond's splitting, to the lowest product of a separate search over sites and conformers, which a learned potential proposed and DFT relaxed. No path to that product was calculated. This case's series take this value. In it S94 is bonded to O66, F96, F98 and F95; F97 is bonded to Ga83. The lowest product also has O66–Ga83 parted, which its energy includes.", "eV": {"r²SCAN+rVV10": -1.94, "HSE06-D3(BJ)": -1.82, "rev-vdW-DF2": -1.65, "RPBE": -1.01}, "agreement": "The slab's 3 methods with dispersion agree on the sign, and span 0.29 eV, or 15% of r²SCAN+rVV10's value. RPBE, without dispersion, has the same sign as r²SCAN+rVV10."}], "states": {"about": "All of these are r²SCAN+rVV10's, unless a key names another method. An atom's number is its place in the cell, and a bonded neighbour is any atom within about 1.3 times the sum of the covalent radii, which at a saddle can be a mere contact. Energies count from the surface before the step, with any arriving gas far away. A slab's gap and edges are those of the whole thin slab at its k-points, surface states and underside included, so they aren't the material's own. Where a molecule has no bound empty level, its LUMO is a state of its box. The dipole is the whole cell's, and is positive where its positive end is on top. Bader's charges are from VASP's smooth valence density, in basins that critic2 found, and in tests lay up to 0.23 e from those of our DFT code (about 6% of Si's, and 10% of H's). ", "in_order": [{"state": "the surface before the step", "is": "a minimum", "bonded_neighbours_Å": {"O66": "Ga81 1.82, Ga83 1.83", "Ga83": "O66 1.83, O71 1.84, O78 1.86, O67 1.96"}, "bader_charges_e": {"O66": -1.18, "Ga83": 1.84}, "gap_eV": {"r²SCAN+rVV10": 1.92, "HSE06-D3(BJ)": 2.98}, "band_edges_from_the_vacuum_eV": {"r²SCAN+rVV10": {"highest_filled": -7.24, "lowest_empty": -5.32}, "HSE06-D3(BJ)": {"highest_filled": -8.02, "lowest_empty": -5.04}}, "dipole_e_Å": -1.21}, {"state": "the arriving gas", "is": "a molecule of SF₄", "lengths_Å": {"F97–S94": 1.67}, "bonded_neighbours_Å": {"S94": "F95 1.56, F96 1.56, F97 1.67, F98 1.67", "F97": "S94 1.67"}, "bader_charges_e": {"S94": 2.6, "F97": -0.65}, "homo_lumo_gap_eV": {"r²SCAN+rVV10": 5.7, "HSE06-D3(BJ)": 7.05}}, {"state": "the adsorbed complex", "is": "a minimum off the path, the lowest that was found with the gas whole, which may lie at another site", "energy_eV": -0.66, "lengths_Å": {"F97–S94": 1.81, "F97–Zn62": 2.08, "S94–Zn73": 3.14}, "bonded_neighbours_Å": {"Zn62": "O74 1.89, O71 1.92, O80 2.00, F97 2.08", "Zn73": "O69 1.84, O61 1.84, O80 2.04", "S94": "F95 1.54, F96 1.55, F98 1.61, F97 1.81", "F97": "S94 1.81, Zn62 2.08"}, "bader_charges_e": {"Zn62": 1.31, "Zn73": 1.23, "S94": 2.61, "F97": -0.65, "sum over the atoms from the gas": 0.03}, "gap_eV": {"r²SCAN+rVV10": 2.01, "HSE06-D3(BJ)": 3.07}, "dipole_e_Å": -0.86, "other_bonds_since_the_reactants": "Zn62–F97 formed"}, {"state": "the path's start", "is": "no minimum, but the point from which DFT's free relaxation began, as the potential's search placed it", "energy_eV": -0.11, "lengths_Å": {"F97–S94": 1.67, "Ga83–F97": 4.38, "O66–S94": 3.81}}, {"state": "the path's end", "is": "a minimum", "energy_eV": -1.68, "lengths_Å": {"F97–S94": 2.79, "Ga83–F97": 1.82, "O66–S94": 1.73}, "bonded_neighbours_Å": {"O66": "S94 1.73, Ga81 1.89, Ga83 2.11", "Ga83": "F97 1.82, O71 1.85, O78 1.87, O67 1.99, O66 2.11", "S94": "F95 1.58, F98 1.58, F96 1.67, O66 1.73", "F97": "Ga83 1.82"}, "bader_charges_e": {"O66": -1.19, "Ga83": 1.96, "S94": 2.5, "F97": -0.75, "sum over the atoms from the gas": -0.21}, "gap_eV": {"r²SCAN+rVV10": 1.98, "HSE06-D3(BJ)": 3.08}, "dipole_e_Å": -1.16}]}, "structures": {"about": "Positions in Å of the reacting groups and the atoms that hold them, with the vacuum along +z. The minima and saddles are r²SCAN+rVV10's. The slab is periodic in its plane, so two bonded atoms may be printed a cell apart.", "the path's start": "O66 7.41 7.85 17.04; O67 8.35 7.84 14.58; O71 7.45 10.63 15.26; O78 5.78 8.39 14.26; Ga81 8.60 6.81 16.12; Ga83 7.02 8.87 15.58; S94 6.80 8.36 20.77; F95 6.09 6.98 20.90; F96 6.06 9.20 21.86; F97 5.58 8.80 19.71; F98 7.84 7.86 21.97", "the path's end": "O66 7.32 7.66 17.10; O67 8.15 7.94 14.73; O71 7.39 10.64 15.23; O78 5.70 8.37 14.10; Ga81 8.55 6.73 16.01; Ga83 6.67 8.97 15.58; S94 6.14 7.24 18.30; F95 5.39 6.37 17.21; F96 5.05 6.63 19.41; F97 5.19 9.24 16.60; F98 7.17 6.17 18.83"}, "run_times": ["search for the step's paths with the learned potential PET-MAD and D3(BJ) (98 atoms): 3,916 s on 16 vCPUs (AMD EPYC).", "starts for a second search with the learned potential PET-MAD and D3(BJ) (98 atoms): 251 s on 8 vCPUs (AMD EPYC).", "searches for saddles and their ends with a learned potential, and not DFT (98 atoms): 158 s on one shared H100.", "single points on a second search's paths with the learned potential PET-MAD and D3(BJ) (98 atoms): 62 s on 4 vCPUs (AMD EPYC).", "r²SCAN+rVV10 relaxation in VASP, with the learned potential PET-MAD choosing the steps, 8 runs (93 to 98 atoms): 692 to 4,214 s each on 32 vCPUs (AMD EPYC, Intel Xeon).", "r²SCAN+rVV10 single point in VASP, after a rough start in RPBE, 10 runs (93 to 98 atoms): 659 to 1,789 s each on 32 vCPUs (AMD EPYC, Intel Xeon).", "r²SCAN+rVV10 relaxation of a molecule in VASP, with the learned potential PET-MAD choosing the steps (5 atoms): 310 s on 8 vCPUs (AMD EPYC).", "r²SCAN+rVV10 single point of a molecule in VASP, after a rough start in RPBE (5 atoms): 101 s on 8 vCPUs (AMD EPYC).", "r²SCAN+rVV10 search for saddles and their ends in VASP, with the learned potential PET-MAD choosing the steps (98 atoms): 4,564 s on 32 vCPUs (AMD EPYC).", "rev-vdW-DF2 single point in VASP, after a rough start in RPBE, 4 runs (93 to 98 atoms): 1,594 to 2,289 s each on 16 vCPUs (AMD EPYC, Intel Xeon).", "RPBE single point in VASP, after a rough start in RPBE, 4 runs (93 to 98 atoms): 420 to 1,274 s each on 16 vCPUs (AMD EPYC, Intel Xeon).", "HSE06-D3(BJ) single point in VASP, after a rough start in RPBE, 4 runs (93 to 98 atoms): 1,035 to 1,894 s each on 32 vCPUs (AMD EPYC, Intel Xeon).", "rev-vdW-DF2 single point of a molecule in VASP, after a rough start in RPBE (5 atoms): 42 s on 8 vCPUs (AMD EPYC).", "RPBE single point of a molecule in VASP, after a rough start in RPBE (5 atoms): 24 s on 8 vCPUs (AMD EPYC).", "HSE06-D3(BJ) single point of a molecule in VASP, after a rough start in RPBE (5 atoms): 31 s on 8 vCPUs (AMD EPYC).", "r²SCAN+rVV10 force constants by finite differences in VASP, 3 runs (93 to 98 atoms): 7,353 to 11,927 s each on 32 vCPUs (AMD EPYC, Intel Xeon).", "r²SCAN+rVV10 force constants by finite differences in VASP (5 atoms): 965 s on 8 vCPUs (Intel Xeon)."]}